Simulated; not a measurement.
{"fragment": "SiH3SiHSiH3", "formula": "Si3H7", "face": "MnP-type RhSi(011)", "about": "Part of a network of reactions for the thermal atomic layer deposition of RhSi on itself. The slab was cut from the crystal at rev-vdW-DF2's lattice (a = 5.570, b = 3.107, c = 6.393 Å), and is 7.0 Å thick, with its lowest 50% of atoms held and Si outermost. In rev-vdW-DF2 it had the lowest surface energy of 38 endings of 9 low-index faces that aren't polar, each in its smallest cell, at chemical potentials midway between those of the film's equilibria with its two neighbouring solids. In rev-vdW-DF2's tests of this slab with Cl, CO and an adatom, a finer k-mesh than the energies' moved an energy of adsorption by up to 0.02 eV (1.2%), and more held layers by 0.05 eV (3.8%), where the percentages are of those energies' mean size. The film is taken to be this form of the crystal, though it may grow in another, or be amorphous.", "method": "Plane-wave PAW DFT. rev-vdW-DF2 made the structures and vibrations, from starts that learned potentials proposed, and r²SCAN+rVV10, optB88-vdW and RPBE are single points on those structures. optB88-vdW is close kin to rev-vdW-DF2, so their agreement shows little, and RPBE has no dispersion, so it binds large fragments too weakly. A star marks what is adsorbed. Each fragment is alone in its cell on a clean face, where a film that grows is crowded and rough. Energies are electronic, with no zero-point energy unless they say so. The slab is Rh48Si48, with its lowest 48 atoms held, in a cell of 1.58 nm² by 25 Å, with a dipole correction. Its k-mesh is 2×2 shifted for structures and 2×2 shifted for energies, which are extrapolated from a Gaussian smearing of 0.2 eV. Each energy had a search for lower electronic states. rev-vdW-DF2's also tested for a magnet, and the other methods have spin only where it found one. Free molecules and solids were relaxed in rev-vdW-DF2 too, in cells and meshes of their own, and each method has one cutoff for them and the slab. Atoms count as bonded within 1.22 times the sum of their covalent radii plus 0.1 Å, and hollows of different stacking aren't told apart. Wavenumbers are with the slab held still, so by the reduced mass the stretch of a bond to one of its atoms is too low, by up to about half where that atom is much the lighter.", "search": "The learned potential PET-MAD relaxed 48 starts, which were made by docking it at random sites. It then tried 32 changes to the lowest. Another learned potential relaxed 96 more starts. DFT relaxed 5 of the proposed structures.", "known_errors": ["Against 9 binding energies of H, O and small molecules on Ru, Rh and Ir, derived from measurements, the mean absolute error was 0.33 eV (29% of the mean size) in rev-vdW-DF2, 0.49 (43%) in r²SCAN+rVV10, 0.33 (29%) in optB88-vdW and 0.29 (25%) in RPBE. In rev-vdW-DF2, all of them were too strong. RPBE's error is mostly that of NH₃ and two alkanes, which it binds too weakly or not at all. In rev-vdW-DF2, 7 differences between them of over 0.2 eV (0.61 on average) were 25% off, and 100% had the right sign. So rev-vdW-DF2 missed our pass mark (0.2 eV and 25%, with differences under 50% off and 85% right in sign). Trends between faces are barely tested. No measured case had a halogen, a precursor or a large ligand, or was on Mo or a compound.", "A random 75 early fragments were searched again, about three times as hard and from another seed. In rev-vdW-DF2 that found a state over 0.1 eV lower (3% of a mean formation energy) in 6 of them, by at most 0.8 eV. The larger ones among them had had about 50 to 65 starts on PET-MAD, where later ones have 112."], "first_starts_that_became_something_else_on_PET-MAD": {"SiH3SiHSiH2* + H*": 4, "SiH3SiSiH3* + H*": 3}, "in_rev-vdW-DF2": {"bonded": "Si to 1 Rh and 1 Si (×2); H to 1 Rh; Si to 2 Rh and 1 Si; H to 1 Si", "bonds_to_the_slab_Å": {"Si1–Rh(s)": [2.45], "Si1–Si(s)": [2.77], "H2–Rh(s)": [1.7], "Si5–Rh(s)": [2.38, 2.38], "Si5–Si(s)": [2.67], "Si7–Rh(s)": [2.39], "Si7–Si(s)": [2.54], "H10–Si(s)": [1.78]}, "own_bonds_Å": {"Si1–H2": 1.76, "Si1–H3": 1.5, "Si1–H4": 1.5, "Si1–Si5": 2.45, "Si5–H6": 1.51, "Si5–Si7": 2.87, "Si7–H8": 1.5, "Si7–H9": 1.5, "Si7–H10": 1.63}, "bader_charge_e": 0.45, "bader_charges_e": {"Si1": 1.7, "Si5": 0.99, "Si7": 1.96}, "work_function_eV": {"clean": 4.84, "with_it": 4.66}, "d_band_centre_of_the_bonded_atoms_when_clean_eV": -2.07, "largest_move_of_a_slab_atom_Å": 0.47, "wavenumbers_cm-1": "104 125 156 176 220 252 279 298 361 367 392 439 530 542 566 603 625 693 777 894 921 933 1152 1504 1601 2059 2085 2098 2108 2127", "poses_and_their_eV_above_it_on_the_structures_mesh": [["Si to 1 Rh and 1 Si (×2); H to 1 Rh; Si to 2 Rh and 1 Si; H to 1 Si", 0.0], ["Si to 1 Rh and 1 Si; H to 1 Si; Si to 2 Rh; H to 1 Rh", 0.08], ["Si to 1 Rh and 1 Si; H to 1 Si; Si to 2 Rh", 0.17], ["Si to 1 Rh and 1 Si; H to 1 Rh (×2); Si to 2 Rh and 1 Si", 0.23]], "structure_Å": "Si1 0.00 0.00 1.87; H2 -0.81 -1.38 1.13; H3 -1.26 0.45 2.55; H4 0.80 -0.73 2.90; Si5 1.07 2.15 1.38; H6 1.71 2.68 2.64; Si7 -1.27 3.65 2.11; H8 -1.09 2.72 3.28; H9 -1.42 5.04 2.66; H10 -2.85 3.35 1.85; Rh(s) -0.04 -1.06 -0.34; Si(s) 2.04 0.08 0.00; Rh(s) 2.23 2.37 -0.68; Rh(s) -0.34 3.41 -0.07; Si(s) -2.72 3.13 0.09"}, "run_times": ["a search for a fragment's poses with the learned potential PET-MAD (106 atoms): 403 s on 16 vCPUs (AMD EPYC).", "relaxations with a learned potential, and not DFT (106 atoms): 45 s on one shared H100.", "rev-vdW-DF2 relaxation of a slab, 6 runs (96 to 106 atoms): 34 to 236 s each on 16 vCPUs (AMD EPYC, Intel Xeon).", "rev-vdW-DF2 single point on a slab, with a search for lower electronic states, 4 runs (96 to 106 atoms): 30 to 509 s each on 16 vCPUs (AMD EPYC, Intel Xeon).", "r²SCAN+rVV10 single point on a slab, with a search for lower electronic states, 2 runs (96 to 106 atoms): 138 to 174 s each on 16 vCPUs (AMD EPYC).", "optB88-vdW single point on a slab, with a search for lower electronic states, 2 runs (96 to 106 atoms): 26 to 33 s each on 16 vCPUs (AMD EPYC).", "RPBE single point on a slab, with a search for lower electronic states, 2 runs (96 to 106 atoms): 19 to 23 s each on 16 vCPUs (AMD EPYC).", "rev-vdW-DF2 force constants of an adsorbate by finite differences in the DFT code, 2 runs (106 atoms): 753 to 841 s each on 16 vCPUs (Intel Xeon)."]}